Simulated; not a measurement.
{"formula": "USi2", "space_group": "I4_1/amd", "property": "relaxed structure and ground state", "method": {"name": "revPBE+D3", "program": "dft", "in_general": "The crystal is relaxed with density functional theory in a plane-wave PAW code, using revPBE+D3, with spin. That is revPBE, a GGA functional, with the D3(BJ) correction for dispersion forces. DFT starts from a learned potential's guess (PET-MAD or PET-OMat) where that lies near the starting structure, and from the starting structure too where the guess goes far. A few collinear magnetic orders are tried wherever a moment survives, and the relaxation keeps the starting symmetry unless such an order lowers it. All this is at 0 K, for perfectly ordered crystals, without zero-point energy, spin–orbit coupling or a Hubbard U.", "caveats": ["The moments on uranium are the spins alone, without the orbital moment, which opposes the spin and is usually as large or larger. The real moments on uranium, and their order, may be quite different, and in many such metals they vanish.", "Spin–orbit coupling, which is left out, splits the 5f bands of uranium, and DFT can miss strong correlation in them, so the real states at the Fermi level may be quite different.", "Real samples usually lack some of their Si. This is the ideal structure, with none missing."]}, "notes": ["The moments on uranium are the spins alone, without the orbital moment, which opposes the spin and is usually as large or larger. The real moments on uranium, and their order, may be quite different, and in many such metals they vanish.", "Uranium has no stable isotope, so this crystal is radioactive."], "caution": "Some of these results are doubtful; see the notes after them.", "values": {"volume_Å3_per_atom": 17.05, "density_g_per_cm3": 9.55, "formation_energy_eV_per_atom": -0.406, "band_gap_eV": 0.0, "magnetic_order": "antiferromagnetic", "net_spin_moment_μB_per_formula_unit": 0.0, "largest_atomic_spin_moment_μB": 1.46}, "structure": {"origin_choice": 2, "cell": {"a": 3.831, "c": 13.939}, "sites": [["U", "4a", 0, 0.75, 0.125], ["Si", "8e", 0, 0.25, 0.2932]], "relaxed_in": "revPBE+D3", "starting_structure": "a calculated one from the Materials Project", "before_relaxation": {"space_group": "I4_1/amd", "origin_choice": 2, "cell": {"a": 3.86, "c": 14.062}, "sites": [["U", "4a", 0, 0.75, 0.125], ["Si", "8e", 0, 0.25, 0.2934]]}}, "notes_on_the_results": {"notes": ["Relaxed USi₂: space group I4_1/amd, 6 atoms in the primitive cell, 17.05 Å³ per atom, 9.55 g/cm³", "Neighbours: U has 12 Si (8 at 2.94 and 4 at 3.03 Å). Si has 3 Si (2 at 2.26 and 1 at 2.28 Å) and 6 U (4 at 2.94 and 2 at 3.03 Å). The shortest U–U distance is 3.83 Å.", "Formation energy: −0.406 eV per atom, from α-U (space group Cmcm) and Si (space group Fd-3m).", "Magnetism: antiferromagnetic, with no net moment. Spins are parallel out to 3.83 Å, and opposed in all of the U–U pairs at 3.98 Å and in none at 5.42 Å. The spins form alternating (001) layers, 3.5 Å apart. The moments within atomic spheres, whose radii are about 0.4 of each atom's shortest bond and so grow with it, are U ±1.46 μB. A first search missed these moments, which only some starts reach. DFT often gives such a metal moments that the real one lacks, so these may not be real.", "This is the lowest state found from nine collinear starts. On the structure relaxed from parallel spins, rougher runs with fewer k-points give the states these energies in meV per U, by the share of U–U pairs that are opposed: this order (none at 3.82 Å and all at 3.96 Å), −50; all at 3.82 Å and half at 3.96 Å, −35; half at 3.82 Å and 3/4 at 3.96 Å, −25; none at 3.82 Å and half at 3.96 Å (1.0 μB on U), −9.4; no moments, 0. With each relaxed and with the full k-points, this state lies 53 meV per U below the state without moments. The list leaves out further states, from −4.6 up.", "The fillings of the 5f orbitals in these states weren't compared, so some of the difference between them may not be a coupling of the spins. A test from parallel spins can end in the filling that they have here, and so can't rule that out.", "Band gap (revPBE+D3): none, so it is a metal. The density of states at the Fermi level, averaged over about 0.1 eV, is 1.10 per eV per atom. Spin–orbit coupling, which is left out, splits the 5f bands of uranium, and DFT can miss strong correlation in them, so the real states at the Fermi level may be quite different."]}, "run_times": {"this_calculation": ["revPBE+D3 single point, 13 runs: from 2 s (6 atoms, 400 k-points, light settings) to 32 s (6 atoms, 972 k-points, spin-polarised) on 4 vCPUs (AMD EPYC), summing to 2.1 min.", "revPBE+D3 single point, 2 runs (12 atoms, 288 k-points, spin-polarised, light settings): 9 to 11 s each on 16 vCPUs (AMD EPYC).", "revPBE+D3 relaxation, 4 runs (6 atoms, 400 k-points): from 9 s (5 steps) to 59 s (spin-polarised, 5 steps) on 4 vCPUs, summing to 2.7 min.", "revPBE+D3 single point with band energies (6 atoms, 972 k-points, bands at 184 k-points, spin-polarised): 44 s on 4 vCPUs (AMD EPYC).", "s-dftd3, D3 dispersion energies at several volumes (6 atoms): 1 s on 4 vCPUs (AMD EPYC).", "Together these used 28 vCPU-minutes."]}}